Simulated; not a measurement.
{"formula": "ZnGa4As4S", "space_group": "R3m", "property": "point defect", "of": {"defect": "Si on Ga's site", "site": ["Ga", "3a", 0, 0, 0.6003]}, "method": {"name": "HSE06 supercell at one k-point, with the atoms held where r²SCAN left them after a search in PBEsol, and corrected for its size", "program": "VASP 6.6.1, with our DFT code for the band gap and the permittivities, and pydefect 0.10.1 for the correction"}, "notes": ["Only the nearest neighbours are listed, so longer bonds may be left out.", "A shallow level's depth isn't the hybrid's own, since the model takes its mass and permittivity from the study in r²SCAN."], "caution": "Some of these results are doubtful; see the notes after them.", "structure": {"cell": {"a": 3.977, "c": 48.6}, "sites": [["Zn", "3a", 0, 0, 0], ["Ga", "3a", 0, 0, 0.1994], ["Ga", "3a", 0, 0, 0.3978], ["Ga", "3a", 0, 0, 0.6003], ["Ga", "3a", 0, 0, 0.7985], ["As", "3a", 0, 0, 0.1486], ["As", "3a", 0, 0, 0.5496], ["As", "3a", 0, 0, 0.7477], ["As", "3a", 0, 0, 0.9505], ["S", "3a", 0, 0, 0.3501]], "relaxed_in": "r²SCAN", "starting_structure": "a calculated one, made by putting other elements into a structure from the Materials Project or the Crystallography Open Database and relaxing it with the learned potential PET-OMat"}, "values": {"host_band_gap_eV": 1.42, "stable_charges": [1, 0], "transition_levels": [{"charges": "+1/0", "above_valence_band_eV": 1.42, "below_conduction_band_eV": 0.0, "kind": "shallow donor"}]}, "ground_state": {"method": "r²SCAN", "program": "our DFT code", "energy_above_hull_meV_per_atom": 22, "magnetic_order": "none"}, "notes_on_the_results": {"notes": ["Charges from +1 to −1 were calculated, in a supercell of 70 atoms whose images lie 10.5 Å apart. There, at one mean-value k-point, away from Γ, VASP relaxed 13 defect structures with PBEsol, and then, with r²SCAN, the best at each charge that the defect held. A relaxation stops, often at its first step in the second functional, once it is predicted to gain under 4 meV more in the first or 8 meV in the second, and that gain is counted. One that runs out of steps may have up to 50 meV left. The size correction (after Kumagai and Oba) uses a static permittivity of 12.3 to 12.8 by axis. Of three sites it is on the one that is lowest at a charge of +1, by 0.19 and 0.49 eV in PBEsol. Its other charges were started only there, and on another site its levels may differ. Of the four sites that Ga has, only three were calculated.", "VASP then ran HSE06 on two of the defect's structures and on the perfect cell, with the atoms held. Those are the states that were stable in r²SCAN or might become so, and the hybrid hasn't tested any other charge. The valence-band top is the perfect cell's highest level, moved by r²SCAN's step from its k-point to the true top, and the gap of 1.4 eV is HSE06's by our DFT code.", "As the Fermi level rises through the gap, the defect's charge goes from +1 to 0. (+1/0) is shallow: no deeper state of its electron was found, and a hydrogen-like model with a calculated band mass of 0.095 free-electron masses binds it by under 0.01 eV. No negative state was found to be stable in the gap.", "Counting from the valence-band top, the study from r²SCAN's energies, in the same gap, has (+1/0) shallow, under 0.01 eV from the conduction-band bottom by a hydrogen-like model.", "At a charge of +1, it has 4 As at 2.37 to 2.40 Å, where Ga had 4 As at 2.44 to 2.47 Å.", "In HSE06 some of the charge is in a band at a charge of 0, so that state is left out.", "At a charge of −1 the extra electrons spread widely from each of the search's usual starting structures that settled in PBEsol, whose conduction band lies too low. So four distorted starting structures were relaxed again at a k-point where that band lies 0.45 eV higher. The lowest structure that kept those electrons localised was relaxed in r²SCAN at the usual k-point, and kept them there too.", "These further numbers aren't settled. A state at a charge of 0 isn't counted, since some of the charge is in a band. If it is counted, then by HSE06's own states, at +1 and 0, (+1/0) lies 0.33 eV inside the conduction band. The energy of so spread an electron depends on the cell. At its one k-point, the perfect crystal's lowest empty level lies 0.62 eV above the conduction-band bottom, and the electron gains up to 0.08 eV by exchange with itself.", "The remaining notes are on the crystal's structure and ground state.", "At its size, the gap in r²SCAN is typically 20 to 40% too narrow, by our tests, and can be under half the real one."], "on_the_method": {"known_error": "Twenty donors' levels were 0.13 eV from measured ones on average, but the eight deeper than 0.1 eV were 0.3 off and the worst 1.2."}}, "run_times": {"this_property": ["Our DFT code, r²SCAN single point (10 atoms, 49 k-points): 7 s on 4 vCPUs (Intel Xeon 6975P-C).", "Our DFT code, HSE06 single point with band energies (10 atoms, 100 k-points, bands at 2 k-points): 1.9 min on 16 vCPUs (AMD EPYC).", "Our DFT code, r²SCAN single point with band energies (10 atoms, 100 k-points, bands at 4 k-points): 11 s on 4 vCPUs (AMD EPYC).", "Our DFT code, r²SCAN DFPT Γ-point phonons, permittivity and Born charges with their ground state (10 atoms, 121 k-points, 484-point k-mesh for the density and further k-points of its own for the field's response): 3.0 min on 16 vCPUs (AMD EPYC).", "pydefect, finite-size charge corrections, 14 runs: 2 to 3 s each on 4 vCPUs, summing to 29 s.", "Its runs, timed or not, include those on the perfect crystal, and the semilocal search for the defect's structures."]}}